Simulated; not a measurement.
{"formula": "SrGa2Te4", "space_group": "I4/m", "property": "spin–orbit splittings at the band edges", "method": {"name": "r²SCAN with spin–orbit coupling", "program": "dft", "known_error": "In our tests on 11 semiconductors with no atom heavier than tellurium, r²SCAN's split-off energies were typically 5% under the measured ones (in Carrier and Wei, arXiv:cond-mat/0403409), while its gaps are usually too narrow, and its spin splittings have had only one test against measurement (Sakano et al., arXiv:1205.3005)."}, "notes": ["The bands, and so the gap, were made self-consistent with spin–orbit coupling, with no atom moved.", "The crystal has an inversion, which with time reversal keeps every level twofold, so no band's spins are split.", "Coordinates of k are in the reciprocal axes of the conventional cell.", "The remaining notes are on the crystal's structure and ground state.", "Without spin–orbit coupling, a narrow gap in r²SCAN+rVV10 of a compound of Sb, Te, Hg or Tl can be too wide as well as too narrow.", "With spin–orbit coupling a gap in r²SCAN+rVV10 is usually too narrow, so it needn't be nearer the real one than the gap without."], "caution": "Some of these results are doubtful; see the notes after them.", "values": {"r²SCAN_gap_without_the_coupling_eV": 0.71, "r²SCAN_gap_with_the_coupling_eV": 0.53, "valence_top_at": "Γ", "conduction_bottom_at": "zone-boundary point k = (1, 0, 0)", "valence_spin_splitting_meV": 0, "valence_spin_splitting_coefficient_α_eV_Å": 0, "conduction_spin_splitting_meV": 0, "conduction_spin_splitting_coefficient_α_eV_Å": 0}, "measured": ["Measured on SrGa2Te4 (I4/mcm): band gap 0.93 eV (powder, 295 K, diffuse reflectance)."], "structure": {"cell": {"a": 8.435, "c": 6.609}, "sites": [["Sr", "2a", 0, 0, 0], ["Ga", "4d", 0, 0.5, 0.25], ["Te", "8h", 0.1901, 0.3475, 0]], "relaxed_in": "r²SCAN+rVV10", "starting_structure": "a calculated one from the Alexandria database"}, "ground_state": {"method": "r²SCAN+rVV10", "program": "dft", "energy_above_hull_meV_per_atom": 83, "magnetic_order": "none"}, "notes_on_the_results": {"notes": ["Without the coupling, the valence edge at Γ has three levels within 311 meV. With it, the second pair of levels there lies 236 meV lower than the first, and the third 1.00 eV lower. The closest fit to one threefold level has a split-off energy of 851 meV. That doesn't count as a value, since levels so far apart may be unrelated, and fit by chance.", "Without the coupling, the conduction edge isn't a threefold level that lies clear of the other bands, so it gets no split-off energy.", "The remaining notes are on the crystal's structure and ground state.", "The crystal lies 83 meV per atom above another structure of this formula, a measured one (COD 1536651) in space group Cccm."]}, "run_times": {"this_property": ["r²SCAN single point, 2 runs (7 atoms): 8 s (45 k-points) and 17 s (192 k-points) on 4 vCPUs (Intel Xeon).", "r²SCAN single point with band energies, 2 runs (7 atoms, 96 k-points): 15 s (bands at 6 k-points) and 26 s (bands at 89 k-points) on 4 vCPUs (Intel Xeon).", "r²SCAN+SOC single point with band energies (7 atoms, 4×4×4 k-mesh, with a search for the band edges over many further k-points): 9 s on 16 vCPUs (Intel Xeon).", "Together these used 6.8 vCPU-minutes."]}}